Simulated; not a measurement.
{"formula": "Nb4VMn5", "space_group": "P4/mmm", "property": "magnetic moments under pressure", "method": {"name": "r²SCAN, from cells of slightly less and more volume with the shape and atoms relaxed, at 0 K", "program": "dft", "known_error": "In our tests of r²SCAN on three strongly magnetic metals, the net moment's fall with pressure was within 12% of the measured one in two of them, but three times too small in YFe₂, and in 29 crystals whose d ln m/d ln V was 1 or more, another meta-GGA found no magnetic order in half, and typically differed by a factor of two in the rest."}, "notes": ["The remaining notes are on the crystal's structure and ground state.", "r²SCAN can give a metal moments that are too large, or that the real one lacks, and can choose the wrong order."], "caution": "Some of these results are doubtful; see the notes after them.", "values": {"log_moment_slope_with_log_volume": null, "hydrostatic_bulk_modulus_GPa": null}, "structure": {"cell": {"a": 3.044, "c": 15.475}, "sites": [["Nb", "2g", 0, 0, 0.2045], ["Nb", "2g", 0, 0, 0.4013], ["V", "1a", 0, 0, 0], ["Mn", "1d", 0.5, 0.5, 0.5], ["Mn", "2h", 0.5, 0.5, 0.094], ["Mn", "2h", 0.5, 0.5, 0.3021]], "relaxed_in": "r²SCAN", "starting_structure": "a calculated one from the Alexandria database"}, "ground_state": {"method": "r²SCAN", "program": "dft", "energy_above_hull_meV_per_atom": 65, "magnetic_order": "antiferromagnetic", "kind_of_order_is_decided_in_this_method": false}, "notes_on_the_results": {"notes": ["Under pressure the cell's shape doesn't follow smoothly, so the numbers that follow may be far off, and don't count as results. With 2% less and more volume (steps of 0.02 in ln V), and the shape and atoms relaxed, in the same magnetic order, the pressure changes by +4.87 and −4.57 GPa, which is a bulk modulus of 236 GPa. Each 1% of volume changes a by 0.54% and c by −0.09%. The integral of the spin density's size, which is 0.98 μB per atom, changes by −3.29% when squeezed and by +3.36% when stretched, so d ln m/d ln V is 1.66.", "Its elastic constants didn't settle whether the structure is mechanically stable, and these results are for it with its symmetry kept.", "The remaining notes are on the crystal's structure and ground state.", "The magnetic order is undecided, since the lowest states are too close to rank with confidence."]}, "run_times": {"this_property": ["r²SCAN relaxation in a fixed cell, 7 runs (20 atoms, 324 k-points, spin-polarised): from 56 s (2 steps) to 2.9 min (4 steps) on 16 vCPUs, summing to 11 min."]}}